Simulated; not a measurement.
{"formula": "CaMg3Ga2", "space_group": "Immm", "property": "Bader charges", "method": {"name": "r²SCAN, with Bader's analysis of the density", "program": "our DFT code", "known_error": "In our tests on over 100 crystals, our DFT code's and VASP's mean charges of an element differed by 0.01 e in the median, and by about 0.3 e at most, in perchlorates, where our DFT code's match a calculation with all the electrons."}, "notes": ["Sites are numbered by element in the order of the structure's list, and are given only where an element's atoms differ by 0.05 e or more.", "A Bader charge is not an oxidation state: in a salt it's usually smaller, and in an alloy it also counts how the atoms share the space.", "Our own script averages the atoms' charges, and gives any maximum of the density on a bond between two like atoms of a non-metal or metalloid to those atoms.", "Electrons between the atoms, as in an electride, count as an atom's unless the density has a maximum there."], "values": {"mean_charges_e": {"Ca": 1.31, "Mg": 1.34, "Ga": -2.66}, "charges_of_unlike_sites_e": {"Ga1": -2.38, "Ga2": -2.94}, "mean_basin_volumes_Å3": {"Ca": 15.1, "Mg": 9.5, "Ga": 45.6}}, "structure": {"cell": {"a": 4.494, "b": 8.51, "c": 14.107}, "sites": [["Ca", "4i", 0, 0, 0.1302], ["Mg", "4g", 0, 0.3313, 0], ["Mg", "8l", 0, 0.1942, 0.3327], ["Ga", "4h", 0, 0.3542, 0.5], ["Ga", "4j", 0.5, 0, 0.3043]], "relaxed_in": "r²SCAN", "starting_structure": "a calculated one from the Alexandria database"}, "ground_state": {"method": "r²SCAN", "program": "our DFT code", "energy_above_hull_meV_per_atom": 17, "magnetic_order": "none"}, "run_times": {"this_property": ["Our DFT code, r²SCAN single point with Bader charges (12 atoms, 432 k-points): 14 s on 16 vCPUs (AMD EPYC)."]}}